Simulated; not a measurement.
{"material": "amorphous Si₁O₀.₈N₀.₈ on Si", "family": "amorphous insulators on silicon, germanium and other cubic channels", "design": {"channel": "Si", "host": "Si", "guest": null, "share": 0.5, "nitrogen": 0.5}, "what": "one periodic stack of amorphous Si₁O₀.₈N₀.₈ and Si(001), with two interfaces", "formula": "N50O49Si142", "method": "A stack is periodic, with two abrupt interfaces on Si(001), and has no native oxide, interlayer, hydrogen or fixed charge. The insulator has just enough extra anions to take the electrons of the faces' cut bonds. The insulator was melted and quenched between the faces by the learned potential PET-MAD, with every mass set to 25 u, under restraints that keep the channel whole, its back bonds free of anions, the anions apart and the film unpolarised. Then r²SCAN relaxed it for up to about eight steps at one k-point, with the channel's inner planes held, and lined up the two sides by the potentials at their atoms. The insulator's edges are medians over 5 cells of the glass alone, which PET-MAD quenched and r²SCAN relaxed. They are from PBE0 with 1/ε∞ of exact exchange, in one snapshot of PET-MAD's zero-point and 300 K vibrations. The channel's edges are HSE06's at r²SCAN's lattice, with the valence edge raised as spin–orbit coupling raises r²SCAN's. The code is our DFT code, but for the channel's lattice and spin–orbit shift and the glass's ε∞, which are VASP's.", "check_against_measurements": {"summary": "This method failed its check, against internal photoemission from one group on 12 channels and photoemission from seven groups on silicon. Between channels, a change in the insulator's conduction edge over the channel's valence edge was 0.68 eV off (root mean square), where 0.5 was allowed and predicting no change gives 0.70. A change of insulator was 0.69 eV off for electrons, against 0.64, and 0.87 for holes, against 0.92. Without silica, both were about twice as far off as predicting no change. Against internal photoemission, the conduction edges of insulators other than silica lay 0.5 eV too low on silicon, on average, and 0.5 eV too high on germanium. Barriers for holes were 0.7 eV too high on average, and Al₂O₃'s and HfO₂'s on silicon 0.9 to 2.3 eV too high. Nine of the alloy channels weren't compared, SiGe among them. The channel's gap, which the barrier for electrons subtracts, is unchecked, as are the density, the permittivity and the bonds.", "properties": {}}, "caveats": ["The potential feels no long-range field, and it sets where the ions near the interface end up, and so the interface's dipole. Melting eight pairs again in r²SCAN moved their mean barriers by up to 0.7 eV, and the standard errors leave that out.", "A stack has a gap if r²SCAN gives it over 0.3 eV at its one k-point. The others are averaged in, and the mean is unsound if they are the majority.", "By our own rule, a cell is partly crystallised if its cations' strongest Bragg peak is over half a perfect crystal's. Glassy ones have 0.15 to 0.4 of it, and some lie between.", "The hybrid's gaps of these glasses can miss those of real films by about 2 eV either way. Silica's is 9.9 eV against a measured 8.9 (Afanas'ev and Stesmans, 2000)."], "against_photoemission": "This very pair wasn't compared. In the check's SiO₂ on Si, the insulator's conduction edge over the channel's valence edge is 0.11 eV below the median of 3 series of measurements (whose values span 0.2 eV), and the barrier for holes is 1.13 eV above the median of 5 series of measurements (whose values span 0.5 eV). Nitrogen moves the valence edge, and this design may miss by another amount.", "this_stack": {"electron_barrier_ev": null, "hole_barrier_ev": null, "r2scan_gap_at_one_k_point_ev": 0.286}, "mean_of_all_stacks": {"electron_barrier_ev": null, "hole_barrier_ev": null, "percent_with_a_gap": 20.0}, "partly_crystallised": false, "strongest_bragg_peak_of_the_cations": 0.216, "mean_atom_of_the_channel_faces": {"bonds_to_insulator_anions": 1.875, "bonds_to_insulator_cations": 0.188, "bonds_along_the_face": 0.0, "share_with_under_four_bonds": 0.188}, "largest_force_left_ev_angstrom": 0.061, "quench_ps": 13.8, "structure_from_learned_potential": {"lattice_angstrom": [[10.88, 0.0, 0.0], [0.0, 10.88, 0.0], [0.0, 0.0, 31.508]], "sites_fractional": [["Si", 0.9785, 0.9783, 0.4318], ["Si", 0.1811, 0.1998, 0.4428], ["Si", 0.0084, 0.5018, 0.4396], ["Si", 0.325, 0.7977, 0.429], ["Si", 0.5018, 0.0258, 0.4188], ["Si", 0.71, 0.2232, 0.4185], ["Si", 0.5534, 0.5493, 0.4248], ["Si", 0.7606, 0.7701, 0.4261], ["Si", 0.1204, 0.3681, 0.3959], ["Si", 0.3519, 0.1424, 0.3889], ["Si", 0.134, 0.8706, 0.3934], ["Si", 0.3944, 0.6385, 0.3845], ["Si", 0.6358, 0.391, 0.3828], ["Si", 0.8741, 0.1195, 0.3877], ["Si", 0.6304, 0.8872, 0.3833], ["Si", 0.8891, 0.63, 0.3911], ["Si", 0.0005, 0.2525, 0.3472], ["Si", 0.2464, 0.0004, 0.3462], ["Si", 0.0104, 0.7522, 0.3466], ["Si", 0.2524, 0.4993, 0.3493], ["Si", 0.496, 0.257, 0.346], ["Si", 0.7545, 0.005, 0.3416], ["Si", 0.5101, 0.7585, 0.341], ["Si", 0.7662, 0.5108, 0.3438], ["Si", 0.125, 0.125, 0.3021], ["Si", 0.375, 0.375, 0.3021], ["Si", 0.125, 0.625, 0.3021], ["Si", 0.375, 0.875, 0.3021], ["Si", 0.625, 0.125, 0.3021], ["Si", 0.875, 0.375, 0.3021], ["Si", 0.625, 0.625, 0.3021], ["Si", 0.875, 0.875, 0.3021], ["Si", 0.0, 0.0, 0.259], ["Si", 0.25, 0.25, 0.259], ["Si", 0.0, 0.5, 0.259], ["Si", 0.25, 0.75, 0.259], ["Si", 0.5, 0.0, 0.259], ["Si", 0.75, 0.25, 0.259], ["Si", 0.5, 0.5, 0.259], ["Si", 0.75, 0.75, 0.259], ["Si", 0.125, 0.375, 0.2158], ["Si", 0.375, 0.125, 0.2158], ["Si", 0.125, 0.875, 0.2158], ["Si", 0.375, 0.625, 0.2158], ["Si", 0.625, 0.375, 0.2158], ["Si", 0.875, 0.125, 0.2158], ["Si", 0.625, 0.875, 0.2158], ["Si", 0.875, 0.625, 0.2158], ["Si", 0.0, 0.25, 0.1726], ["Si", 0.25, 0.0, 0.1726], ["Si", 0.0, 0.75, 0.1726], ["Si", 0.25, 0.5, 0.1726], ["Si", 0.5, 0.25, 0.1726], ["Si", 0.75, 0.0, 0.1726], ["Si", 0.5, 0.75, 0.1726], ["Si", 0.75, 0.5, 0.1726], ["Si", 0.125, 0.125, 0.1295], ["Si", 0.375, 0.375, 0.1295], ["Si", 0.125, 0.625, 0.1295], ["Si", 0.375, 0.875, 0.1295], ["Si", 0.625, 0.125, 0.1295], ["Si", 0.875, 0.375, 0.1295], ["Si", 0.625, 0.625, 0.1295], ["Si", 0.875, 0.875, 0.1295], ["Si", 0.9951, 0.0008, 0.0822], ["Si", 0.2549, 0.2421, 0.089], ["Si", 0.0068, 0.4971, 0.0865], ["Si", 0.2484, 0.7454, 0.0817], ["Si", 0.511, 0.9895, 0.0857], ["Si", 0.7473, 0.2527, 0.0879], ["Si", 0.4947, 0.504, 0.0832], ["Si", 0.7449, 0.7602, 0.0845], ["Si", 0.1307, 0.3585, 0.0453], ["Si", 0.3847, 0.1196, 0.0483], ["Si", 0.1278, 0.8799, 0.0368], ["Si", 0.3629, 0.6106, 0.0324], ["Si", 0.6273, 0.3763, 0.0438], ["Si", 0.857, 0.1302, 0.0408], ["Si", 0.6262, 0.8764, 0.0325], ["Si", 0.8817, 0.6354, 0.0478], ["Si", 0.9737, 0.2727, 0.0027], ["Si", 0.2803, 0.998, 0.9991], ["Si", 0.0122, 0.7299, 0.9982], ["Si", 0.2768, 0.4163, 0.9932], ["Si", 0.5041, 0.2412, 0.0027], ["Si", 0.708, 0.0565, 0.9883], ["Si", 0.4693, 0.7636, 0.9915], ["Si", 0.7754, 0.4958, 0.008], ["Si", 0.8673, 0.1816, 0.9238], ["O", 0.7044, 0.8245, 0.8574], ["N", 0.5617, 0.1691, 0.5881], ["Si", 0.2046, 0.9745, 0.7264], ["Si", 0.1772, 0.4566, 0.7305], ["N", 0.2111, 0.2244, 0.4969], ["Si", 0.5577, 0.4104, 0.6462], ["Si", 0.696, 0.3966, 0.7276], ["N", 0.3501, 0.7619, 0.6162], ["Si", 0.6738, 0.0666, 0.6015], ["N", 0.4613, 0.8486, 0.527], ["Si", 0.5793, 0.1529, 0.4989], ["O", 0.5743, 0.9432, 0.7381], ["N", 0.7252, 0.5087, 0.7658], ["Si", 0.0727, 0.2217, 0.6984], ["Si", 0.614, 0.8945, 0.538], ["O", 0.9909, 0.7381, 0.5117], ["O", 0.0463, 0.7655, 0.6722], ["Si", 0.2163, 0.7285, 0.5914], ["O", 0.1979, 0.3588, 0.9526], ["N", 0.0658, 0.0852, 0.4614], ["N", 0.4964, 0.7254, 0.9375], ["N", 0.7202, 0.2543, 0.742], ["Si", 0.4209, 0.8667, 0.9235], ["N", 0.0501, 0.3844, 0.7087], ["Si", 0.8132, 0.1176, 0.8366], ["N", 0.507, 0.8092, 0.6683], ["N", 0.0036, 0.2058, 0.9518], ["Si", 0.0644, 0.4922, 0.5992], ["Si", 0.3611, 0.408, 0.7913], ["Si", 0.7288, 0.4591, 0.8178], ["O", 0.2263, 0.1023, 0.9662], ["O", 0.9312, 0.4261, 0.4768], ["O", 0.8985, 0.7163, 0.8789], ["Si", 0.6076, 0.1047, 0.9132], ["Si", 0.2277, 0.2733, 0.8506], ["O", 0.2369, 0.1729, 0.8125], ["O", 0.1575, 0.6006, 0.6114], ["Si", 0.57, 0.8047, 0.7181], ["N", 0.2406, 0.6812, 0.5391], ["N", 0.9442, 0.4876, 0.6331], ["O", 0.2115, 0.1952, 0.8936], ["Si", 0.7907, 0.7128, 0.845], ["O", 0.5008, 0.4468, 0.4589], ["Si", 0.0702, 0.7208, 0.7216], ["Si", 0.153, 0.2169, 0.5982], ["O", 0.3218, 0.5967, 0.898], ["O", 0.1116, 0.8587, 0.7423], ["N", 0.429, 0.1192, 0.5083], ["N", 0.9357, 0.6228, 0.723], ["O", 0.3424, 0.7041, 0.4695], ["Si", 0.0188, 0.9729, 0.5814], ["O", 0.1298, 0.2022, 0.6489], ["O", 0.7408, 0.0598, 0.6479], ["Si", 0.4295, 0.1726, 0.6165], ["N", 0.8444, 0.3592, 0.561], ["N", 0.5242, 0.9673, 0.9021], ["N", 0.4142, 0.5517, 0.7784], ["N", 0.1725, 0.1367, 0.7287], ["Si", 0.8403, 0.3748, 0.6161], ["Si", 0.16, 0.2149, 0.9412], ["O", 0.5217, 0.4686, 0.9046], ["Si", 0.3769, 0.8938, 0.6494], ["Si", 0.3361, 0.2332, 0.5304], ["Si", 0.4225, 0.3382, 0.7052], ["N", 0.1202, 0.853, 0.5951], ["O", 0.7783, 0.3078, 0.9259], ["O", 0.2121, 0.4106, 0.7777], ["Si", 0.8447, 0.4359, 0.9391], ["N", 0.7221, 0.7878, 0.5211], ["Si", 0.9381, 0.4891, 0.6905], ["O", 0.8618, 0.3889, 0.8222], ["N", 0.3999, 0.2769, 0.7557], ["O", 0.0186, 0.5347, 0.5465], ["O", 0.9193, 0.9363, 0.544], ["Si", 0.8822, 0.1075, 0.6547], ["Si", 0.3487, 0.6361, 0.7384], ["Si", 0.4402, 0.7116, 0.8116], ["N", 0.9447, 0.4724, 0.899], ["N", 0.5599, 0.4222, 0.7008], ["N", 0.9063, 0.1983, 0.8708], ["N", 0.6778, 0.0711, 0.8555], ["O", 0.8304, 0.7239, 0.7943], ["N", 0.6809, 0.3732, 0.6142], ["Si", 0.3792, 0.9687, 0.5011], ["N", 0.4015, 0.9307, 0.4476], ["Si", 0.6012, 0.9312, 0.8555], ["Si", 0.4471, 0.6705, 0.648], ["N", 0.7667, 0.0656, 0.9362], ["O", 0.6418, 0.9259, 0.5871], ["Si", 0.508, 0.3546, 0.8705], ["N", 0.3651, 0.3574, 0.8434], ["Si", 0.5134, 0.4298, 0.5101], ["O", 0.1209, 0.3604, 0.5867], ["N", 0.3769, 0.8927, 0.9751], ["O", 0.7985, 0.4377, 0.6901], ["Si", 0.2917, 0.1609, 0.7651], ["Si", 0.6637, 0.6495, 0.5047], ["Si", 0.8361, 0.1642, 0.7482], ["O", 0.2325, 0.9718, 0.5125], ["O", 0.2988, 0.8361, 0.8945], ["N", 0.2336, 0.9255, 0.6742], ["N", 0.9333, 0.1427, 0.7043], ["N", 0.3041, 0.1987, 0.5824], ["O", 0.7695, 0.1409, 0.5698], ["O", 0.4187, 0.0291, 0.6335], ["O", 0.5122, 0.5495, 0.6264], ["O", 0.6435, 0.0194, 0.5105], ["O", 0.5084, 0.6559, 0.8535], ["Si", 0.4712, 0.6083, 0.9015], ["Si", 0.9984, 0.6278, 0.9021], ["O", 0.4062, 0.3432, 0.9834], ["N", 0.446, 0.2894, 0.6522], ["Si", 0.4553, 0.9215, 0.7705], ["N", 0.598, 0.1409, 0.4436], ["N", 0.5774, 0.1378, 0.9703], ["N", 0.1868, 0.6179, 0.7316], ["O", 0.1128, 0.5783, 0.4683], ["O", 0.3858, 0.3748, 0.5276], ["O", 0.7311, 0.5771, 0.8485], ["N", 0.6195, 0.3034, 0.5175], ["Si", 0.7965, 0.6449, 0.752], ["N", 0.8967, 0.4043, 0.9897], ["O", 0.7458, 0.5384, 0.9572], ["O", 0.3856, 0.6132, 0.6894], ["O", 0.6113, 0.3762, 0.8325], ["O", 0.2934, 0.7229, 0.8233], ["Si", 0.6886, 0.2746, 0.5687], ["O", 0.5305, 0.2273, 0.895], ["N", 0.4356, 0.7659, 0.7525], ["O", 0.0996, 0.3515, 0.8467], ["O", 0.7728, 0.5547, 0.516], ["O", 0.2879, 0.4078, 0.6994], ["O", 0.6938, 0.7234, 0.7227], ["N", 0.8664, 0.8763, 0.4561], ["N", 0.9795, 0.9941, 0.6338], ["N", 0.334, 0.0075, 0.7567], ["Si", 0.0949, 0.8878, 0.6487], ["Si", 0.8835, 0.4593, 0.5251], ["Si", 0.1351, 0.0915, 0.5117], ["N", 0.6527, 0.6595, 0.4494], ["Si", 0.8745, 0.8349, 0.5098], ["Si", 0.2516, 0.7067, 0.8729], ["O", 0.1134, 0.6586, 0.8708], ["N", 0.0794, 0.109, 0.5625], ["O", 0.8948, 0.2427, 0.6321], ["N", 0.5209, 0.5932, 0.5234], ["Si", 0.1023, 0.6399, 0.5151], ["N", 0.8718, 0.0859, 0.7902], ["Si", 0.3938, 0.7016, 0.5184], ["N", 0.0254, 0.6758, 0.9514], ["N", 0.4989, 0.8738, 0.8185], ["Si", 0.9567, 0.3536, 0.8605]]}, "structure_after_r2scan": {"lattice_angstrom": [[10.88, 0.0, 0.0], [0.0, 10.88, 0.0], [0.0, 0.0, 31.508]], "sites_fractional": [["Si", 0.9683, 0.9783, 0.4337], ["Si", 0.1687, 0.2022, 0.4452], ["Si", 0.9963, 0.5022, 0.4413], ["Si", 0.3137, 0.7979, 0.4312], ["Si", 0.4905, 0.0247, 0.4209], ["Si", 0.6978, 0.2205, 0.4184], ["Si", 0.5443, 0.5507, 0.4269], ["Si", 0.7513, 0.7701, 0.4279], ["Si", 0.1101, 0.3678, 0.3975], ["Si", 0.3435, 0.1434, 0.3899], ["Si", 0.126, 0.8721, 0.395], ["Si", 0.3869, 0.641, 0.3861], ["Si", 0.6297, 0.3955, 0.3847], ["Si", 0.865, 0.1176, 0.388], ["Si", 0.6219, 0.888, 0.3849], ["Si", 0.8814, 0.6317, 0.3921], ["Si", 0.996, 0.2493, 0.3473], ["Si", 0.2442, 0.9983, 0.3466], ["Si", 0.0077, 0.7506, 0.3472], ["Si", 0.2494, 0.4978, 0.3499], ["Si", 0.4939, 0.2542, 0.3474], ["Si", 0.749, 0.0002, 0.3417], ["Si", 0.5069, 0.7558, 0.3418], ["Si", 0.7634, 0.5086, 0.3441], ["Si", 0.125, 0.125, 0.3021], ["Si", 0.375, 0.375, 0.3021], ["Si", 0.125, 0.625, 0.3021], ["Si", 0.375, 0.875, 0.3021], ["Si", 0.625, 0.125, 0.3021], ["Si", 0.875, 0.375, 0.3021], ["Si", 0.625, 0.625, 0.3021], ["Si", 0.875, 0.875, 0.3021], ["Si", 0.0, 0.0, 0.259], ["Si", 0.25, 0.25, 0.259], ["Si", 0.0, 0.5, 0.259], ["Si", 0.25, 0.75, 0.259], ["Si", 0.5, 0.0, 0.259], ["Si", 0.75, 0.25, 0.259], ["Si", 0.5, 0.5, 0.259], ["Si", 0.75, 0.75, 0.259], ["Si", 0.125, 0.375, 0.2158], ["Si", 0.375, 0.125, 0.2158], ["Si", 0.125, 0.875, 0.2158], ["Si", 0.375, 0.625, 0.2158], ["Si", 0.625, 0.375, 0.2158], ["Si", 0.875, 0.125, 0.2158], ["Si", 0.625, 0.875, 0.2158], ["Si", 0.875, 0.625, 0.2158], ["Si", 0.0, 0.25, 0.1726], ["Si", 0.25, 0.0, 0.1726], ["Si", 0.0, 0.75, 0.1726], ["Si", 0.25, 0.5, 0.1726], ["Si", 0.5, 0.25, 0.1726], ["Si", 0.75, 0.0, 0.1726], ["Si", 0.5, 0.75, 0.1726], ["Si", 0.75, 0.5, 0.1726], ["Si", 0.125, 0.125, 0.1295], ["Si", 0.375, 0.375, 0.1295], ["Si", 0.125, 0.625, 0.1295], ["Si", 0.375, 0.875, 0.1295], ["Si", 0.625, 0.125, 0.1295], ["Si", 0.875, 0.375, 0.1295], ["Si", 0.625, 0.625, 0.1295], ["Si", 0.875, 0.875, 0.1295], ["Si", 0.9949, 0.9996, 0.0831], ["Si", 0.254, 0.2428, 0.0899], ["Si", 0.006, 0.4969, 0.0874], ["Si", 0.2486, 0.744, 0.0823], ["Si", 0.5113, 0.9884, 0.0864], ["Si", 0.7484, 0.2509, 0.0886], ["Si", 0.4947, 0.5026, 0.0843], ["Si", 0.7436, 0.761, 0.0856], ["Si", 0.1263, 0.3563, 0.0465], ["Si", 0.3821, 0.1177, 0.0506], ["Si", 0.1264, 0.8779, 0.0382], ["Si", 0.3624, 0.608, 0.0339], ["Si", 0.6253, 0.3731, 0.0458], ["Si", 0.8554, 0.1252, 0.042], ["Si", 0.6243, 0.8736, 0.0331], ["Si", 0.8779, 0.634, 0.05], ["Si", 0.97, 0.2694, 0.0048], ["Si", 0.2782, 0.9961, 0.002], ["Si", 0.007, 0.7279, 0.0007], ["Si", 0.2738, 0.4135, 0.996], ["Si", 0.5017, 0.2378, 0.006], ["Si", 0.704, 0.0523, 0.9906], ["Si", 0.4668, 0.7607, 0.9934], ["Si", 0.7728, 0.4923, 0.0113], ["Si", 0.8618, 0.1783, 0.9262], ["O", 0.6912, 0.8193, 0.8618], ["N", 0.5493, 0.1707, 0.5913], ["Si", 0.1903, 0.9737, 0.7286], ["Si", 0.1627, 0.4559, 0.7332], ["N", 0.1996, 0.2253, 0.4993], ["Si", 0.5451, 0.4115, 0.6484], ["Si", 0.6836, 0.3977, 0.7299], ["N", 0.3348, 0.7632, 0.6188], ["Si", 0.6606, 0.0677, 0.6037], ["N", 0.4486, 0.8503, 0.5299], ["Si", 0.5674, 0.1547, 0.5004], ["O", 0.5606, 0.9422, 0.7407], ["N", 0.7128, 0.5095, 0.7685], ["Si", 0.0593, 0.2209, 0.7], ["Si", 0.6017, 0.8966, 0.5401], ["O", 0.9779, 0.7384, 0.5154], ["O", 0.0311, 0.7661, 0.6746], ["Si", 0.2023, 0.7295, 0.5929], ["O", 0.1964, 0.3542, 0.9555], ["N", 0.0546, 0.0854, 0.4638], ["N", 0.4884, 0.7219, 0.9396], ["N", 0.7096, 0.258, 0.7471], ["Si", 0.4129, 0.8636, 0.926], ["N", 0.0362, 0.3836, 0.7115], ["Si", 0.8027, 0.1176, 0.8388], ["N", 0.4915, 0.8103, 0.6708], ["N", 0.0, 0.203, 0.9541], ["Si", 0.0511, 0.4937, 0.601], ["Si", 0.3487, 0.4058, 0.793], ["Si", 0.7221, 0.4574, 0.8198], ["O", 0.2218, 0.1009, 0.9701], ["O", 0.9178, 0.4269, 0.4785], ["O", 0.8894, 0.7154, 0.8809], ["Si", 0.6011, 0.101, 0.9152], ["Si", 0.2216, 0.2694, 0.8529], ["O", 0.2267, 0.1703, 0.8146], ["O", 0.1445, 0.6016, 0.6134], ["Si", 0.5562, 0.805, 0.7199], ["N", 0.2282, 0.6819, 0.541], ["N", 0.9316, 0.4888, 0.6355], ["O", 0.2105, 0.1903, 0.8962], ["Si", 0.7796, 0.7106, 0.8474], ["O", 0.4897, 0.45, 0.4613], ["Si", 0.0564, 0.7207, 0.7236], ["Si", 0.1406, 0.2177, 0.6002], ["O", 0.3143, 0.5941, 0.9005], ["O", 0.0971, 0.8586, 0.7449], ["N", 0.4178, 0.1203, 0.5108], ["N", 0.9225, 0.6227, 0.726], ["O", 0.3336, 0.704, 0.4716], ["Si", 0.0054, 0.9739, 0.5834], ["O", 0.1185, 0.2011, 0.651], ["O", 0.7268, 0.0616, 0.6504], ["Si", 0.4161, 0.1745, 0.6186], ["N", 0.8314, 0.3607, 0.5633], ["N", 0.5153, 0.9649, 0.9048], ["N", 0.3999, 0.5515, 0.7808], ["N", 0.1581, 0.1358, 0.7312], ["Si", 0.8275, 0.3762, 0.6181], ["Si", 0.1566, 0.2112, 0.9433], ["O", 0.5134, 0.4652, 0.9067], ["Si", 0.3622, 0.8955, 0.6514], ["Si", 0.3247, 0.2345, 0.5324], ["Si", 0.4096, 0.3384, 0.7071], ["N", 0.1058, 0.8533, 0.5975], ["O", 0.7737, 0.3028, 0.9321], ["O", 0.1989, 0.4096, 0.7806], ["Si", 0.84, 0.4326, 0.9425], ["N", 0.7102, 0.7896, 0.5241], ["Si", 0.9252, 0.4893, 0.6926], ["O", 0.8574, 0.3905, 0.8238], ["N", 0.3871, 0.2753, 0.7576], ["O", 0.0063, 0.5342, 0.5485], ["O", 0.9069, 0.9384, 0.5459], ["Si", 0.8685, 0.1088, 0.6565], ["Si", 0.3344, 0.6351, 0.74], ["Si", 0.4286, 0.7061, 0.8127], ["N", 0.9366, 0.4692, 0.902], ["N", 0.5475, 0.4213, 0.7034], ["N", 0.8948, 0.1994, 0.8732], ["N", 0.6704, 0.0669, 0.8593], ["O", 0.816, 0.7241, 0.7967], ["N", 0.6683, 0.3733, 0.6169], ["Si", 0.3674, 0.9702, 0.5033], ["N", 0.3914, 0.9301, 0.4504], ["Si", 0.5906, 0.9283, 0.8576], ["Si", 0.4327, 0.6722, 0.6498], ["N", 0.7621, 0.0624, 0.939], ["O", 0.6283, 0.9273, 0.5895], ["Si", 0.5015, 0.3513, 0.8723], ["N", 0.3582, 0.354, 0.8453], ["Si", 0.5022, 0.4316, 0.5121], ["O", 0.1085, 0.3616, 0.5898], ["N", 0.3747, 0.8902, 0.9785], ["O", 0.7857, 0.4385, 0.6928], ["Si", 0.279, 0.1592, 0.7667], ["Si", 0.653, 0.6506, 0.5071], ["Si", 0.8234, 0.1642, 0.7501], ["O", 0.2211, 0.9727, 0.5155], ["O", 0.2879, 0.8322, 0.8988], ["N", 0.2191, 0.9241, 0.6767], ["N", 0.9195, 0.142, 0.7065], ["N", 0.2918, 0.2005, 0.5845], ["O", 0.7572, 0.1427, 0.5729], ["O", 0.404, 0.0325, 0.6374], ["O", 0.501, 0.5517, 0.6294], ["O", 0.6319, 0.0223, 0.5133], ["O", 0.4989, 0.6522, 0.8547], ["Si", 0.4638, 0.6053, 0.9027], ["Si", 0.9878, 0.6256, 0.904], ["O", 0.4041, 0.3419, 0.9881], ["N", 0.4324, 0.2911, 0.6545], ["Si", 0.4419, 0.9195, 0.7731], ["N", 0.5872, 0.1417, 0.4455], ["N", 0.5734, 0.1337, 0.9737], ["N", 0.1723, 0.6175, 0.7348], ["O", 0.0994, 0.5789, 0.4704], ["O", 0.3754, 0.3759, 0.5303], ["O", 0.7236, 0.5736, 0.8516], ["N", 0.6068, 0.3044, 0.5201], ["Si", 0.783, 0.6455, 0.754], ["N", 0.8954, 0.4035, 0.9935], ["O", 0.7403, 0.534, 0.9611], ["O", 0.3711, 0.6143, 0.6912], ["O", 0.608, 0.3713, 0.8356], ["O", 0.2836, 0.7227, 0.8264], ["Si", 0.6754, 0.2755, 0.5709], ["O", 0.5249, 0.2262, 0.8984], ["N", 0.4228, 0.7639, 0.7551], ["O", 0.0935, 0.3477, 0.8514], ["O", 0.7628, 0.5578, 0.5196], ["O", 0.2756, 0.4095, 0.7028], ["O", 0.6794, 0.7238, 0.7253], ["N", 0.8564, 0.8748, 0.4585], ["N", 0.9655, 0.9947, 0.6359], ["N", 0.3195, 0.005, 0.7593], ["Si", 0.0803, 0.8876, 0.6507], ["Si", 0.8711, 0.4591, 0.5269], ["Si", 0.1236, 0.0922, 0.5139], ["N", 0.6443, 0.6601, 0.4521], ["Si", 0.8622, 0.8355, 0.512], ["Si", 0.2427, 0.704, 0.8755], ["O", 0.1051, 0.6552, 0.8742], ["N", 0.0678, 0.1096, 0.5651], ["O", 0.8826, 0.2454, 0.6353], ["N", 0.5103, 0.5946, 0.5263], ["Si", 0.0896, 0.6407, 0.517], ["N", 0.8587, 0.0858, 0.7923], ["Si", 0.3831, 0.7027, 0.5205], ["N", 0.0116, 0.6723, 0.954], ["N", 0.4881, 0.8721, 0.8209], ["Si", 0.9489, 0.3524, 0.8625]]}, "definitions": "The barrier for holes is the channel's valence edge less the insulator's, and that for electrons is the insulator's conduction edge less the channel's. By our own rule, the glass's valence edge passes over one filled level for every 20 anions, which in oxides usually puts it 0.2 to 0.7 eV under the highest, and with nitrogen can put it further. Its conduction edge passes over up to as many empty levels that are spread over fewer than ten atoms.", "notes_on_the_results": {"why_null": "Most of this design's stacks have no gap, so charge can cross their interfaces and pin the line-up. The mean barriers are left null, as are those of each stack with no gap."}, "run_times": ["r²SCAN and HSE06 on the channel's crystal in our DFT code (8 atoms): 26 s on 16 vCPUs (Intel Xeon).", "melt, quench and vibrations of the glass with PET-MAD, 6 runs (125 atoms): 1,807 to 3,124 s each on 4 vCPUs (AMD EPYC).", "r²SCAN relaxation of the glass in our DFT code, 5 runs (125 atoms): 89 to 434 s each on 16 vCPUs (AMD EPYC).", "levels of the glass in our DFT code, once with HSE06 and twice with dielectric-dependent PBE0, 5 runs (125 atoms): 281 to 481 s each on 16 vCPUs (AMD EPYC, Intel Xeon).", "r²SCAN relaxation of the glass in our DFT code, with no result: 279 s on 16 vCPUs (AMD EPYC).", "melt and quench of the insulator on the channel with PET-MAD, 10 runs (241 atoms): 1,400 to 1,699 s each on 16 vCPUs (AMD EPYC, Intel Xeon).", "r²SCAN relaxation of the stack in our DFT code, 10 runs (241 atoms): 78 to 253 s each on 16 vCPUs (AMD EPYC, Intel Xeon)."]}